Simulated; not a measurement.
{"formula": "Bi2GeO5", "space_group": "Cmc2_1", "property": "point defect", "of": {"defect": "Cl on O's site", "site": ["O", "8b", 0.0959, 0.1682, 0.4065]}, "method": {"name": "r²SCAN supercell at one k-point, searched from several starting structures in PBEsol, corrected for its size, and set against HSE06's band edges, with the energies of the states that are stable or nearly so from a larger supercell of 144 atoms", "program": "VASP 6.6.1, with our DFT code for the band edges and the permittivity, and pydefect 0.10.1 for the correction", "known_error": "Twenty donors' levels were 0.15 eV from measured ones on average, but the seven deeper than 0.1 eV were 0.4 off and the worst 1.4; formation energies were 0.5 eV off for Schottky and Frenkel pairs, nearly all in halides, and a like calculation of neutral oxygen vacancies was 0.8 eV off; those tests had no larger supercell."}, "notes": ["Only the nearest neighbours are listed, so longer bonds may be left out. An element's sites are numbered in the order in which the structure lists them. In such a compound of Bi, HSE06's gap may be too wide as well as too narrow, and the levels' depths err with it. The edges' error also passes into the formation energies of charged states, and of those with a shallow or localised carrier.", "The remaining notes are on the crystal's structure and ground state.", "With spin–orbit coupling a gap in r²SCAN is usually too narrow, so it needn't be nearer the real one than the gap without."], "caution": "The crystal's structure or ground state is in some doubt; see the notes after the results.", "structure": {"cell": {"a": 15.722, "b": 5.519, "c": 5.401}, "sites": [["Bi", "8b", 0.1684, 0.2193, 0], ["Ge", "4a", 0, 0.3138, 0.4578], ["O", "4a", 0, 0.4163, 0.7719], ["O", "8b", 0.0959, 0.1682, 0.4065], ["O", "8b", 0.2481, 0.0146, 0.7236]], "relaxed_in": "r²SCAN", "starting_structure": "a calculated one from the Materials Project"}, "values": {"host_band_gap_eV": 3.76, "stable_charges": [1, -1], "transition_levels": [{"charges": "+1/-1", "above_valence_band_eV": 2.63, "below_conduction_band_eV": 1.13}], "formation_energy_with_fermi_level_at_valence_band_top_eV": {"+1": -0.1, "-1": 5.17}, "formation_energy_with_fermi_level_in_mid_gap_eV": 1.78, "growth_for_these_energies": {"favours_the_defect": "most", "chemical_potentials_from_elements_at_0_K_eV": {"Cl": -2.15, "O": -2.18}, "in_equilibrium_with": ["the phases into which the crystal would decompose, in its place", "elemental Bi", "solid Bi₄Ge₃O₁₂ from the Materials Project", "solid Bi₂₄O₃₁Cl₁₀ from the Materials Project"]}}, "ground_state": {"method": "r²SCAN", "program": "our DFT code", "energy_above_hull_meV_per_atom": 9, "magnetic_order": "none"}, "notes_on_the_results": {"notes": ["Charges from +1 to −1 were calculated, in a supercell of 64 atoms whose images lie 9.9 Å apart. There, at one mean-value k-point, away from Γ, VASP relaxed 31 defect structures with PBEsol, and then, with r²SCAN, the best at each charge that the defect held. A relaxation stops, often at its first step in the second functional, once it is predicted to gain under 4 meV more in the first or 8 meV in the second, and that gain is counted. One that runs out of steps may have up to 50 meV left. The size correction (after Kumagai and Oba) uses a static permittivity of 21 to 41 by axis. Each of three sites of O had its own search through the charges. The numbers here are for the site O2, on which the defect costs least in r²SCAN, to within 0.05 eV, at a charge of −1.", "Aligned by the mean electrostatic potential, HSE06's valence-band top lies 0.54 eV below r²SCAN's, and its conduction-band bottom 0.26 eV above r²SCAN's, whose gap is 2.97 eV with the supercell's settings. These values leave out spin–orbit coupling, which narrows the ground state's gap by 0.27 eV. Unless it is said below, a deep level stays put while those edges move, so its depth changes by that edge's shift.", "With r²SCAN, VASP also relaxed the states that are stable or nearly so in a larger supercell, of 144 atoms whose images lie 12.6 Å apart, and corrected them likewise. That changed their energies by −0.06 eV at +1, −0.01 eV at 0, +0.01 eV at 0 with the electron trapped and −0.04 eV at −1. The results include those changes, while the structures, the relaxation that follows a capture and any other state's energy are the first cell's. Counting from the valence-band top, the first cell alone gave (+1/−1) at 2.62 eV.", "The level (+1/−1) takes more than one electron at once (negative U), and there the charge 0 lies 0.35 eV higher with its electron self-trapped (and its self-interaction taken out).", "At a charge of +1, it has 1 Ge at 2.15 Å and 1 Bi at 2.84 Å, where O had 1 Ge at 1.73 Å and 1 Bi at 2.48 Å. At a charge of −1, it has 1 Ge at 2.33 Å and 3 Bi at 2.91 to 3.07 Å, where O had 1 Ge at 1.73 Å and 2 Bi at 2.48 Å, and lies 0.5 Å off the site, and one O atom has moved 1.4 Å away from the defect's site.", "These energies put the crystal 9 meV per atom above its competing phases of other formulas, which is within the functional's error, so it is taken as level with them, which narrows the chemical potentials' range or fixes them.", "The following capture's numbers are only for information, and aren't settled, since one of its two states is never stable. At a charge of 0 the defect can capture a hole from the valence-band top, which frees 2.99 eV. The atoms then move, by 3.7 amu^½ Å in mass-weighted distance, and give 1.35 eV to phonons, so the emission peaks at 1.64 eV. Of that relaxation, 0.26 eV is the correction for the cell's size, mostly for the ions' polarisation beyond it. The motion and its forces are only those within the cell. By the forces that set off that motion, the phonons' mean energy is 52 meV, and so the Huang–Rhys factor is 26. That makes the band 0.62 eV wide at half its height in the cold, and 0.71 eV at 300 K. The two states' parabolas cross 0.50 eV up, which is the classical barrier to capture without light. Any error in HSE06's gap passes into these energies. This capture is at the level (+1/0), 2.99 eV above the valence-band top and 0.78 eV below the conduction-band bottom. That isn't among the levels above, since the state at a charge of 0 misses being stable by 0.35 eV where it comes nearest. In that state the electron traps itself. 27% of its orbital is on one Ge, with 35% in all on three O and 9% on one Bi nearby. The Ge's 3 bonds to O, of 1.71 to 1.78 Å, lengthen by between 0.06 and 0.15 Å, and its bond to Cl, of 2.15 Å, lengthens by 0.13 Å. At one O, the angle between its two bonds closes from 134° to 115°.", "The levels on the other sites are only for information, and are from r²SCAN's energies in the first supercell, counted from HSE06's valence-band top. On O3 it costs 0.21 eV more in mid-gap, and has (+1/0) shallow, under 0.01 eV from the conduction-band bottom by a hydrogen-like model, though that isn't settled. On O1 it costs 0.75 eV more in mid-gap, and has (+1/−1) at 2.54 eV. On O3 the levels aren't settled, since at a charge of −1 the whole cell rearranged. Started from the same rearrangement, the perfect supercell gains nothing that matters in PBEsol, so the rearrangement is the defect's own, and reaches too far for this cell. So a lower state on another site may have been missed.", "With the Fermi level at the valence-band top, the formation energy is 2.89 eV at a charge of 0. By these runs that charge is never stable.", "Cl₂ and O₂ are taken as no richer than at 1000 K and 1 bar, and all else is at 0 K. With the Fermi level less than 0.10 eV above the valence-band top its energy is below zero, so it would form until it had pushed the Fermi level back.", "The remaining notes are on the crystal's structure and ground state.", "Learned potentials relaxed some other structures of this formula and put them higher, and DFT didn't calculate them, so one may still be lower.", "Without spin–orbit coupling, a wide gap in r²SCAN of an oxide of Bi is typically within about 10% of the measured edge of absorption."]}, "run_times": {"this_property": ["Our DFT code, r²SCAN single point (16 atoms, 36 k-points): 23 s on 4 vCPUs (Intel Xeon).", "Our DFT code, HSE06 single point with band energies (16 atoms, 24 k-points, bands at 2 k-points): 41 s on 16 vCPUs (AMD EPYC).", "Our DFT code, r²SCAN single point with band energies (16 atoms, 100 k-points, bands at 4 k-points): 21 s on 4 vCPUs (AMD EPYC).", "Our DFT code, r²SCAN DFPT Γ-point phonons, permittivity and Born charges with their ground state (16 atoms, 36 k-points, further k-points of its own for the field's response): 37 s on 16 vCPUs (AMD EPYC).", "Our DFT code, r²SCAN DFPT Γ-point phonons with their ground state (16 atoms, 200 k-points): 93 s on 16 vCPUs (AMD EPYC).", "pydefect, finite-size charge corrections, 36 runs: 2 to 3 s each on 4 vCPUs (AMD EPYC), summing to 82 s.", "Its runs, timed or not, include those on the perfect crystal, and any on an element, but not those behind its hull of competing phases."]}}